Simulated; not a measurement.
{"formula": "La2Pt2O5", "space_group": "P4_2/m", "property": "electronic permittivity and Born charges", "method": {"name": "HSE06 perturbation theory, with the ions held, on the structure from r²SCAN", "program": "dft", "known_error": "In our tests of HSE06 on 19 crystals without moments, the electronic permittivity was typically 2% from the measured one, and at worst 35% too low."}, "notes": ["The indices and the reflectance, at normal incidence, hold well below the gap and above the vibrations, and the polarisability is by Clausius and Mossotti's relation. A single permittivity is a mean over directions, and the single index and the reflectance follow from the mean electronic permittivity. The principal indices are listed lowest first, and the birefringence is their spread.", "Tensors have x along a and y in the plane of a and b, and a Born tensor is that of the atom at its site's listed position, with a row for each direction of the field. An element's sites are numbered in the structure's order.", "The structure's stability wasn't tested in HSE06.", "The values leave out spin–orbit coupling.", "The remaining notes are on the crystal's structure and ground state.", "In our tests on compounds of Rh, Ir, Pd, Pt or Au with oxygen or a halogen, the gap in r²SCAN was typically 30 to 50% narrower than HSE06's, which may itself be too wide."], "values": {"electronic_permittivity": 5.74, "refractive_index": 2.4, "principal_refractive_indices": [2.334, 2.334, 2.514], "birefringence": 0.181, "reflectance_below_the_gap": 0.169, "electronic_polarisability_Å3_per_formula_unit": 18.7, "electronic_permittivity_tensor": [[5.45, 0, 0], [0, 5.45, 0], [0, 0, 6.32]], "born_charges_e": [{"site": "La", "mean": 4.69, "tensor": [[5.3, 0.67, 0], [0.42, 4.37, 0], [0, 0, 4.41]]}, {"site": "Pt", "mean": 0.82, "tensor": [[0.81, 1.13, 0], [1.09, -0.23, 0], [0, 0, 1.9]]}, {"site": "O1", "mean": -3.15, "tensor": [[-3.3, -0.22, 0], [0.22, -3.3, 0], [0, 0, -2.84]]}, {"site": "O2", "mean": -1.97, "tensor": [[-1.79, 0.09, -0.18], [0.12, -1.68, 0.09], [-0.09, 0.6, -2.44]]}]}, "structure": {"cell": {"a": 6.752, "c": 5.601}, "sites": [["La", "4j", 0.1065, 0.2615, 0], ["Pt", "4j", 0.4024, 0.6918, 0], ["O", "2e", 0, 0, 0.25], ["O", "8k", 0.2004, 0.5929, 0.2429]], "relaxed_in": "r²SCAN", "starting_structure": "a guess, made by putting other elements into another crystal's structure, and relaxing or resizing it with learned potentials"}, "ground_state": {"method": "r²SCAN", "program": "dft", "energy_above_hull_meV_per_atom": 0, "magnetic_order": "none"}, "run_times": {"this_property": ["HSE06 single point (18 atoms, 16 k-points): 16 s on 16 vCPUs (Intel Xeon).", "HSE06 DFPT permittivity and Born charges with their ground state (18 atoms, 16 k-points, further k-points of its own for the field's response): 2.4 min on 16 vCPUs (Intel Xeon).", "Together these used 43 vCPU-minutes."]}}